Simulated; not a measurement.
{"series": "Responses to fields and strains: ZrO2 with n La on cation sites, n Ga on cation sites and n anion vacancies, in a cell of 32 formula units, stress-free", "what_changes": "the number n", "about": "These values are gathered from the members' own records, and the series may have further members that aren't given here. A pair of members is compared in the methods that have both. The methods disagree on it if two put it in opposite orders, each by more than any stated margin, and it's otherwise too close to tell if one is within that margin. Signs are counted likewise. A percentage is null where the mean size is within the margin. Agreement between methods doesn't show that they're right.", "quantities": [{"quantity": "the polar phase's mean static permittivity", "methods_and_checks": ["DFT, for one domain at 0 K, from structures that the learned potential PET-MAD proposed. Each functional has its own relaxations. Against measurements, the static permittivity of stress-free cells in r²SCAN+rVV10 had errors of −31 to +145% (8 values) in HfO2 and its alloys and −11 to +27% (6 values) in ZrO2 and its alloys."], "members": [{"member": "n = 0 (Zr32O64)", "r²SCAN+rVV10": 25.0, "r²SCAN": 25.8, "PBEsol": 26.4, "LDA": 24.5, "HSE06": 24.8}, {"member": "n = 1 (Zr30LaGaO63)", "r²SCAN+rVV10": 25.3, "r²SCAN": 26.1, "PBEsol": 26.6, "LDA": 24.9, "HSE06": 25.3}, {"member": "n = 2 (Zr28La2Ga2O62)", "note": "In every method the polar cell lies 38 to 40% of the way from the pure phase to the tetragonal phase, so its piezoelectric constants can be far from an undistorted one's. The polar phase's ions don't respond linearly to fields of ±1 MV/cm in r²SCAN+rVV10, so its linear values may hold only for much smaller ones.", "r²SCAN+rVV10": 38.0, "r²SCAN": 34.8, "PBEsol": 40.6, "HSE06": 31.4}], "agreement": {"margin": 0.3, "all methods": {"on_each_member's_sign": {"agree": 3, "disagree": 0}, "on_each_pair's_order": {"agree": 2, "disagree": 0, "too_close_to_tell": 1}}, "r²SCAN against r²SCAN+rVV10": {"on_each_member's_sign": {"agree": 3, "disagree": 0}, "on_each_pair's_order": {"agree": 2, "disagree": 0, "too_close_to_tell": 1}, "mean_difference": -0.533, "mean_absolute_difference_as_percent_of_the_mean_size": 5.4, "mean_absolute_difference_in_changes_between_members_as_percent_of_their_mean_size": 30.8}, "PBEsol against r²SCAN+rVV10": {"on_each_member's_sign": {"agree": 3, "disagree": 0}, "on_each_pair's_order": {"agree": 2, "disagree": 0, "too_close_to_tell": 1}, "mean_difference": 1.77, "mean_absolute_difference_as_percent_of_the_mean_size": 6.0, "mean_absolute_difference_in_changes_between_members_as_percent_of_their_mean_size": 10.0}, "HSE06 against r²SCAN+rVV10": {"on_each_member's_sign": {"agree": 3, "disagree": 0}, "on_each_pair's_order": {"agree": 2, "disagree": 0, "too_close_to_tell": 1}, "mean_difference": -2.27, "mean_absolute_difference_as_percent_of_the_mean_size": 7.7, "mean_absolute_difference_in_changes_between_members_as_percent_of_their_mean_size": 50.8}, "LDA against r²SCAN+rVV10": {"on_each_member's_sign": {"agree": 2, "disagree": 0}, "on_each_pair's_order": {"agree": 0, "disagree": 0, "too_close_to_tell": 1}, "mean_difference": -0.45, "mean_absolute_difference_as_percent_of_the_mean_size": 1.8, "mean_absolute_difference_in_changes_between_members_as_percent_of_their_mean_size": 33.3}}}, {"quantity": "the polar phase's e33, in C/m²", "methods_and_checks": ["DFT, for one domain at 0 K, from structures that the learned potential PET-MAD proposed. Each functional has its own relaxations. Signs are for an axis along the polarisation, as counted from the fluorite structure. This quantity wasn't checked against measurements in HfO2 or ZrO2."], "members": [{"member": "n = 0 (Zr32O64)", "r²SCAN+rVV10": -1.66, "r²SCAN": -1.48, "PBEsol": -1.56, "LDA": -1.78, "HSE06": -1.41}, {"member": "n = 1 (Zr30LaGaO63)", "r²SCAN+rVV10": -1.82, "r²SCAN": -1.55, "PBEsol": -1.67, "LDA": -2.03, "HSE06": -1.44}, {"member": "n = 2 (Zr28La2Ga2O62)", "note": "In every method the polar cell lies 38 to 40% of the way from the pure phase to the tetragonal phase, so its piezoelectric constants can be far from an undistorted one's. The polar phase's ions don't respond linearly to fields of ±1 MV/cm in r²SCAN+rVV10, so its linear values may hold only for much smaller ones.", "r²SCAN": -0.83, "PBEsol": -0.98, "HSE06": -0.86}]}, {"quantity": "the polar phase's d33 with its plane clamped, in pm/V", "methods_and_checks": ["DFT, for one domain at 0 K, from structures that the learned potential PET-MAD proposed. Each functional has its own relaxations. Signs are for an axis along the polarisation, as counted from the fluorite structure. This quantity wasn't checked against measurements in HfO2 or ZrO2."], "members": [{"member": "n = 0 (Zr32O64)", "r²SCAN+rVV10": -4.43, "r²SCAN": -3.9, "PBEsol": -4.29, "LDA": -4.76, "HSE06": -3.56}, {"member": "n = 1 (Zr30LaGaO63)", "r²SCAN+rVV10": -5.46, "r²SCAN": -4.5, "PBEsol": -5.12, "LDA": -6.21, "HSE06": -3.96}, {"member": "n = 2 (Zr28La2Ga2O62)", "note": "In every method the polar cell lies 38 to 40% of the way from the pure phase to the tetragonal phase, so its piezoelectric constants can be far from an undistorted one's. The polar phase's ions don't respond linearly to fields of ±1 MV/cm in r²SCAN+rVV10, so its linear values may hold only for much smaller ones.", "r²SCAN": -1.92, "PBEsol": -2.33, "HSE06": -2.1}]}, {"quantity": "the tetragonal phase's mean static permittivity", "methods_and_checks": ["DFT, for one domain at 0 K, from structures that the learned potential PET-MAD proposed. Each functional has its own relaxations. Against measurements, the static permittivity of stress-free cells in r²SCAN+rVV10 had errors of −31 to +145% (8 values) in HfO2 and its alloys and −11 to +27% (6 values) in ZrO2 and its alloys."], "members": [{"member": "n = 0 (Zr32O64)", "r²SCAN+rVV10": 48.7, "r²SCAN": 56.8, "PBEsol": 51.5, "LDA": 40.2, "HSE06": 52.3}, {"member": "n = 1 (Zr30LaGaO63)", "note": "In HSE06 the tetragonal cell has distorted with the cell's own period, and only 76% of the Hf and Zr that could have eight bonds keep them. That can halve its permittivity.", "r²SCAN+rVV10": 43.5, "r²SCAN": 48.2, "PBEsol": 46.1, "LDA": 34.0, "HSE06": 41.5}, {"member": "n = 2 (Zr28La2Ga2O62)", "note": "In every method the tetragonal cell has distorted with the cell's own period, and only 62 to 71% of the Hf and Zr that could have eight bonds keep them. That can halve its permittivity.", "r²SCAN+rVV10": 31.0, "r²SCAN": 31.3, "PBEsol": 33.3, "LDA": 29.8, "HSE06": 29.9}], "agreement": {"margin": 0.4, "all methods": {"on_each_member's_sign": {"agree": 3, "disagree": 0}, "on_each_pair's_order": {"agree": 3, "disagree": 0}}, "r²SCAN against r²SCAN+rVV10": {"on_each_member's_sign": {"agree": 3, "disagree": 0}, "on_each_pair's_order": {"agree": 3, "disagree": 0}, "mean_difference": 4.37, "mean_absolute_difference_as_percent_of_the_mean_size": 10.6, "mean_absolute_difference_in_changes_between_members_as_percent_of_their_mean_size": 44.1}, "PBEsol against r²SCAN+rVV10": {"on_each_member's_sign": {"agree": 3, "disagree": 0}, "on_each_pair's_order": {"agree": 3, "disagree": 0}, "mean_difference": 2.57, "mean_absolute_difference_as_percent_of_the_mean_size": 6.2, "mean_absolute_difference_in_changes_between_members_as_percent_of_their_mean_size": 2.8}, "LDA against r²SCAN+rVV10": {"on_each_member's_sign": {"agree": 3, "disagree": 0}, "on_each_pair's_order": {"agree": 3, "disagree": 0}, "mean_difference": -6.4, "mean_absolute_difference_as_percent_of_the_mean_size": 15.6, "mean_absolute_difference_in_changes_between_members_as_percent_of_their_mean_size": 46.9}, "HSE06 against r²SCAN+rVV10": {"on_each_member's_sign": {"agree": 3, "disagree": 0}, "on_each_pair's_order": {"agree": 3, "disagree": 0}, "mean_difference": 0.167, "mean_absolute_difference_as_percent_of_the_mean_size": 5.4, "mean_absolute_difference_in_changes_between_members_as_percent_of_their_mean_size": 31.6}}}, {"quantity": "the monoclinic phase's mean static permittivity", "methods_and_checks": ["DFT, for one domain at 0 K, from structures that the learned potential PET-MAD proposed. Each functional has its own relaxations. Against measurements, the static permittivity of stress-free cells in r²SCAN+rVV10 had errors of −31 to +145% (8 values) in HfO2 and its alloys and −11 to +27% (6 values) in ZrO2 and its alloys."], "members": [{"member": "n = 0 (Zr32O64)", "r²SCAN+rVV10": 19.8, "r²SCAN": 20.1, "PBEsol": 20.6, "LDA": 19.5, "HSE06": 19.2}, {"member": "n = 1 (Zr30LaGaO63)", "r²SCAN+rVV10": 20.3, "r²SCAN": 20.8, "PBEsol": 21.2, "LDA": 20.0, "HSE06": 20.0}, {"member": "n = 2 (Zr28La2Ga2O62)", "r²SCAN+rVV10": 22.4, "r²SCAN": 22.1, "PBEsol": 22.0, "LDA": 21.6, "HSE06": 20.4}], "agreement": {"margin": 0.2, "all methods": {"on_each_member's_sign": {"agree": 3, "disagree": 0}, "on_each_pair's_order": {"agree": 3, "disagree": 0}}, "r²SCAN against r²SCAN+rVV10": {"on_each_member's_sign": {"agree": 3, "disagree": 0}, "on_each_pair's_order": {"agree": 3, "disagree": 0}, "mean_difference": 0.167, "mean_absolute_difference_as_percent_of_the_mean_size": 1.8, "mean_absolute_difference_in_changes_between_members_as_percent_of_their_mean_size": 30.8}, "PBEsol against r²SCAN+rVV10": {"on_each_member's_sign": {"agree": 3, "disagree": 0}, "on_each_pair's_order": {"agree": 3, "disagree": 0}, "mean_difference": 0.433, "mean_absolute_difference_as_percent_of_the_mean_size": 3.4, "mean_absolute_difference_in_changes_between_members_as_percent_of_their_mean_size": 50.0}, "LDA against r²SCAN+rVV10": {"on_each_member's_sign": {"agree": 3, "disagree": 0}, "on_each_pair's_order": {"agree": 3, "disagree": 0}, "mean_difference": -0.467, "mean_absolute_difference_as_percent_of_the_mean_size": 2.2, "mean_absolute_difference_in_changes_between_members_as_percent_of_their_mean_size": 19.2}, "HSE06 against r²SCAN+rVV10": {"on_each_member's_sign": {"agree": 3, "disagree": 0}, "on_each_pair's_order": {"agree": 3, "disagree": 0}, "mean_difference": -0.967, "mean_absolute_difference_as_percent_of_the_mean_size": 4.6, "mean_absolute_difference_in_changes_between_members_as_percent_of_their_mean_size": 65.4}}}]}